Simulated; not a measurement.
{"formula": "C6H4N2O4", "space_group": "P2_1/c", "property": "spin–orbit splittings at the band edges", "method": {"name": "r²SCAN with spin–orbit coupling", "program": "dft", "known_error": "In our tests on 11 semiconductors with no atom heavier than tellurium, r²SCAN's split-off energies were typically 5% under the measured ones (in Carrier and Wei, arXiv:cond-mat/0403409), while its gaps are usually too narrow, and its spin splittings have had only one test against measurement (Sakano et al., arXiv:1205.3005)."}, "notes": ["The bands, and so the gap, were made self-consistent with spin–orbit coupling, with no atom moved.", "The crystal has an inversion, which with time reversal keeps every level twofold, so no band's spins are split.", "Coordinates of k are in the reciprocal axes of the conventional cell.", "The remaining notes are on the crystal's structure and ground state.", "In a crystal of molecules, the gap in r²SCAN+rVV10 was typically 35 to 45% narrower than by G₀W₀ in our tests."], "values": {"r²SCAN_gap_without_the_coupling_eV": 2.69, "r²SCAN_gap_with_the_coupling_eV": 2.69, "valence_top_at": "near k = (0.5, 0.33, 0)", "conduction_bottom_at": "zone-boundary point k = (0.5, 0.5, −0.5)", "valence_spin_splitting_meV": 0, "valence_spin_splitting_coefficient_α_eV_Å": 0, "conduction_spin_splitting_meV": 0, "conduction_spin_splitting_coefficient_α_eV_Å": 0}, "structure": {"cell": {"a": 5.616, "b": 5.323, "c": 11.836, "beta": 115.97}, "sites": [["C", "4e", 0.0237, 0.1928, 0.4314], ["C", "4e", 0.2256, 0.589, 0.1038], ["C", "4e", 0.2499, 0.109, 0.5337], ["H", "4e", 0.3951, 0.6599, 0.1845], ["H", "4e", 0.4388, 0.1989, 0.5583], ["O", "4e", 0.1539, 0.5037, 0.7225], ["O", "4e", 0.2727, 0.0317, 0.8766], ["N", "4e", 0.0496, 0.0994, 0.8564]], "relaxed_in": "r²SCAN+rVV10", "starting_structure": "a measured one from the Crystallography Open Database"}, "ground_state": {"method": "r²SCAN+rVV10", "program": "dft", "energy_above_hull_meV_per_atom": 597, "magnetic_order": "none"}, "notes_on_the_results": {"notes": ["Without the coupling, neither edge is a threefold level that lies clear of the other bands, so no split-off energy is given."]}, "run_times": {"this_property": ["r²SCAN single point (32 atoms, 36 k-points): 10 s on 4 vCPUs (Intel Xeon).", "r²SCAN single point (32 atoms, 147 k-points): 8 s on 16 vCPUs (AMD EPYC).", "r²SCAN single point with band energies, 4 runs (32 atoms, 36 k-points): from 3 s (bands at 10 k-points) to 7 s (bands at 33 k-points) on 16 vCPUs (AMD EPYC), summing to 20 s.", "r²SCAN+SOC single point with band energies (32 atoms, 36 k-points, with a search for the band edges over many further k-points): 13 s on 16 vCPUs (AMD EPYC).", "Together these used 12 vCPU-minutes."]}}